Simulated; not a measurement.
{"formula": "GaAs", "space_group": "P6_3mc", "property": "a calculation that gave no result", "of": {"calculation": "full electron–phonon transport", "settings": {"carriers": "electrons"}}, "method": {"name": "An attempt at the Boltzmann equation with all phonons and electron–phonon matrix elements in PBEsol at the structure given", "program": "ABINIT 10.8.3, and our DFT code for HSE06's bands"}, "structure": {"cell": {"a": 3.994, "c": 6.587}, "sites": [["Ga", "2b", "1/3", "2/3", 0], ["As", "2b", "1/3", "2/3", 0.3739]], "relaxed_in": "r²SCAN", "starting_structure": "a calculated one from the Open Quantum Materials Database"}, "ground_state": {"method": "r²SCAN", "program": "our DFT code", "energy_above_hull_meV_per_atom": 11, "magnetic_order": "none"}, "notes_on_the_results": {"notes": ["It was stopped before it finished.", "The remaining notes are on the crystal's structure and ground state.", "The crystal lies 11 meV per atom above another structure of this formula, a measured one (COD 9008845) in space group F-43m.", "At its size, the gap in r²SCAN is typically 20 to 40% too narrow, by our tests, and can be under half the real one."]}, "run_times": {"this_calculation": ["ABINIT, PBEsol search for band valleys with its ground state (4 atoms, bands with spin–orbit coupling): 8.3 min on 32 vCPUs (Intel Xeon).", "ABINIT, PBEsol DFPT electron–phonon coupling with its ground state and iterative Boltzmann mobilities, unfinished (4 atoms, 48-point q-mesh, bands with spin–orbit coupling): 65 min on 60 vCPUs (AMD EPYC)."]}}